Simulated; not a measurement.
{"film": "CuAl2", "face": "θ-CuAl₂(101)", "precursor": "Cu(P(CH3)3)(acac)", "co_reactants": ["AlH3(N(CH3)3)"], "abbreviations": {"Hacac": "acetylacetone (enol), C5H8O2", "acac": "acetylacetonate, C5H7O2"}, "about": "A calculated cycle of thermal atomic layer deposition (ALD), in growth on one face of the film itself, so it says nothing of nucleation on another material. Its values are calculated, and use a measurement only where they say so. The precursor and the process may never have been tried, and volatility wasn't calculated. * marks an adsorbed species, (g) a gas and (s) a solid. Formulas show which atoms are joined, and no multiple bonds.", "caveat": "In rev-vdW-DF2's tests of this slab with Cl, CO and an adatom, a finer k-mesh than the energies' moved an energy of adsorption by up to 0.03 eV (2.5%), a wider cell (where the site was the same) by 0.01 eV (1.1%), and more held layers by 0.11 eV (10.4%), where the percentages are of those energies' mean size. By rev-vdW-DF2's static energies this ending would take up more Al even at the film's Al-poor limit, so a lone fragment here binds to a face that would probably be partly covered. The film is taken to be this form of the crystal, though it may grow in another, or be amorphous.", "series": ["Thermal ALD on θ-CuAl₂(101) with AlH3(N(CH3)3), in which the metal's precursor changes", "Thermal ALD on θ-CuAl₂(101) from Cu(P(CH3)3)(acac), in which the co-reactant changes", "Thermal ALD from Cu(P(CH3)3)(acac) and AlH3(N(CH3)3), in which the film or its face changes"], "conditions": "Cu(P(CH3)3)(acac) at 10 Pa for 2 s, then AlH3(N(CH3)3) at 100 Pa for 10 s, each followed by 5 s in vacuum.", "method": {"slab": "The slab was cut from the crystal at rev-vdW-DF2's lattice (a = 6.044, c = 4.870 Å), and is 6.3 Å thick, with its lowest 42% of atoms held and Al and Cu outermost. In rev-vdW-DF2 its surface energy is 20% above that of the lowest face that was tried, (001), at chemical potentials midway between those of the film's equilibria with its two neighbouring solids.", "dft": "Plane-wave PAW DFT in our DFT code. Each adsorbed fragment and each step was calculated alone on a slab about 11 to 14 Å wide. Learned potentials proposed poses and paths, and rev-vdW-DF2 gave the structures and the adsorbates' harmonic vibrations. r²SCAN+rVV10, optB88-vdW and RPBE are single points on those. optB88-vdW is close kin to rev-vdW-DF2, so their agreement shows little. RPBE has no dispersion, and can leave a molecule unbound on those structures, which acts as a false barrier to its landing, so its kinetics means little for bulky precursors.", "network": "The steps were listed by rule: the loss of each ligand, the scissions of small fragments, chosen transfers of H and of ligands, and the ways to volatile products. A step outside that list may be faster. A metal complex or silane that any of our cycles doses is taken only in the pose in which it lands, even where a step makes it on the face. Some have a form that is lower by 0.2 to about 2 eV, so such a step can be far too slow. A larger ligand breaks down only by the one or two routes that a rough search with the learned potential PET-MAD found easiest, and takes H in one order. That choice matters: for one Ru precursor, adding other cycles' carbon fragments cut the growth 7 to 600 times, and the precursor's own deposition thousands of times. The co-reactant by itself runs on all this cycle's steps, which depend on the precursor's ligands, so its own deposit, and whether growth counts as self-limited, can differ greatly between cycles on one face.", "rates": "Harmonic transition-state theory, on the adsorbates' own modes less a saddle's lowest, with those under 50 cm⁻¹ raised to that, and ideal gases with their full entropy. There's no tunnelling, and equivalent paths count once. Diffusion and a molecule's landing in its adsorbed state are assumed to have no barrier. An atom joins or leaves a solid, with no barrier, as a bare adatom. On a flat face a lone one usually lies well above the solid, so the last ligand may leave more easily at a real step or island. A metal atom can also do so with one of the face's O, as at a kink, and in a further run with one halogen. Either can give etching, which may or may not be real. Where DFT's layers of a compound film's own elements, or of Al or Zn, gather into islands, atoms also pass straight between those and the solids, which can speed etching as well as growth, though a step's values are a lone adatom's. Other atoms first have to leave theirs.", "simulation": "Our own mean-field rate equations, with 15 sites a nm² and nothing fitted to measurements, ran from the clean face for up to 100 cycles. Residues can go on building up for thousands, so even a growth that isn't marked as still changing may later fall, or stop. By-products never return, one with a metal, Si or B but no C or H leaves no faster than its vapour pressure in that functional allows (where it isn't also a reactant, and the calculated solids and 100 Pa of O2 can make it up; RPBE's is often many powers of ten above the others', and can give false etching), and the face keeps its structure. In a cycle, residues stay on top and block the face, and a solid that their chemical potentials favour is only noted. The precursor was also run by itself, on the steps that all its cycles on this face share, and once more with its metal's carbides, nitrides, oxides and phosphides free to grow and one atomic layer of the film within reach. Any carbon of its own can also become graphite, with no barrier, in a third such run, and in no other. In those three its own O, and its N except on a nitride, are crowded as its other fragments are. No other solid has a surface of its own, so the model can miss the growth of an oxide that ends a real window. The cycles ended sooner only where they repeated exactly, or were very slow to integrate. Any others are marked as still changing if their deposit varied by over 5% plus 0.005 atoms a nm² in the last 30, unless they swing. A swing's mean can depend on the time steps. The metal and each calculated compound of the film's two elements can grow, with no barrier to nucleation or to mixing, though a bare metal atom reaches a compound only through its pure solid, and one atomic layer of the earlier film can react in each cycle, or in the whole of a reactant's run by itself. Many windows rest on that depth. Bare foreign adatoms that are under 1e-20 a site name no solid, unless the face also holds islands of them, or bare carbon chains.", "crowding": "A fragment's binding weakens as in DFT's layers of it, or of one with the same two or more atoms other than H, and steeply beyond the densest, which a small cell can make too sharp for a large ligand. Any other, and NH3, is raised by the layer's spreading pressure times its van der Waals footprint, and if it's volatile by at most its binding. Any attraction in DFT's layers is left out, unless single atoms gather into islands. A gas with a calculated vapour pressure counts as volatile above 1e-4 Pa, a sharp switch that can itself start or stop the growth. Only this cycle's own layers lend their curves, so another cycle on this face may crowd the same fragment differently. A molecule that may lie on top of the layer takes almost no room, so one that evaporates slowly can pile up past a layer. A metal complex's saddle is raised as its reactants are, and any other by the mean of its two sides. There are no hydrogen bonds between unlike species, so NH3 and H2O are hindered too much. In 5678 of our rev-vdW-DF2 calculations of a fragment or a saddle in a layer of another, made after this rule was chosen, the mean rise was 0.52 eV, and 0.80 eV by this rule, whose mean error was 0.50 eV (77% of the rises' mean size). 40% of those layers were of O, CO, Cl or F, and 75% on pure metals. A full layer can jam, since a step's products need their whole size in it, which can give a false lack of growth. Growth can be very sensitive to those sizes: making one residue 7% smaller cut one cycle's a hundredfold, and giving fragments that differ only in H their own sizes, in place of one, moved some onsets by over 200 K, in several functionals alike. The model also assumes that H crowds only H, that bare metal atoms crowd only each other, that a co-reactant's own O, N, halogen, Si, B, Al or Zn species crowd only each other (but for O beside a halide or oxide precursor), and that all the rest crowd each other. In DFT's layers those groups do crowd each other. The assumption stands in for a real layer's defects and for reactions on top of it, so the groups' amounts can add up to more than a real face holds. One further run has a single group. Where a layer was calculated in two cells, and its lone fragment binds more strongly in the wider one than in the narrower, that gain is left out, as is any smaller repulsion. Once off its Al, the alane's amine is crowded with the precursor's residues, on its own layer's curve, but is raised by at most its binding."}, "checks_against_measurements": ["This model missed our pass mark against published processes (70% of each outcome right, and temperatures within 50 K, better than guessing their median and 75% in order). So did an earlier version, whose cases guided its changes. It ran at its own doses, on flat faces, and is fitted to no case, but wasn't built blind to any. Growth counted, self-limited or not, at any temperature that the paper tried, unless one foreign solid stayed favoured. The figures are rev-vdW-DF2's. Its new cases are too few for a pass. Of 6 processes that grew the metal, it grew it in 3, but all of those are just old cases with one more dose. In 6 that grew an oxide or a nitride, it grew no metal, but nothing else either. For 7 precursors, its temperatures of decomposition were a mean 219 K from the published ones (42% of the absolute temperature; +162 K with its sign), or 120 K (23%; +40 K) if their carbon can become graphite, against 85 K for guessing their median. Many of the published ones are only upper bounds, and one is disputed. On the old cases, which are no test of the changes, it grew the metal in 19 of the 24 that did (RPBE in 4, and rev-vdW-DF2 in 2 if every adsorbate crowds every other), and wrongly in 3 of the 11 that didn't. It was off by 78 K (16%; +58 K) in 18 lowest reported temperatures of growth, against 47 K for guessing, and by 267 K (50%; +255 K) in 8 of decomposition, or 126 K (24%; +37 K) with graphite, against 86 K. Temperatures outside 50 to 650 °C count as those ends, and without graphite 9 of the 15 precursors didn't decompose below 650 °C. Most of the processes that grew the metal burn the ligands of Ru, Rh or Ir, and none confirms the model's growth from a chloride, or of a silicide or an aluminide.", "The model also missed our pass mark on published processes for Co, Cu, Ni, Pt, W and four nitrides, with no silicide or aluminide among them. They were listed beforehand, but the model was then changed after runs on closely related cycles, and a few weren't calculated. In rev-vdW-DF2 it grew the metal in 13 of 15 that did (7 if every adsorbate crowds every other, and 4 in RPBE), though two of those were only a Cu precursor's own decomposition. The count stayed at 13 until more of nitrogen's steps were added, which made it 14, but that came after these results had been seen, so the gain is no test. It grew the metal in just 2 of 12 more that had been set aside as poorer tests. It grew a conducting nitride in 2 of 10 that did, and only from 450 °C. Of 28 that gave an oxide, another nitride or nothing, it wrongly grew the conductor in 11 (4 with that crowding), and nothing in 14. With O₂ or O₃ as the only co-reactant, all 12 processes of Co, Cu, Ni and W really gave oxides, but it gave the metal in 7. It was off by a mean 122 K (23% of the absolute temperature; +89 K with its sign) in 11 lowest reported temperatures of growth, most of all on the nitrides, against 79 K for guessing their median. In 11 temperatures of decomposition, many only bounds and none on Cu or Ni, it was off by 264 K (51%; +264 K), or 135 K (26%; +84 K) with graphite, against 66 K. Those figures count as 650 °C the 2 that didn't grow below that, and the 7 that didn't decompose (1 with graphite).", "Against the tabulated enthalpies of 26 whole reactions of 12 precursors (halides, carbonyls and RuO₄), for each molecule of precursor, the mean absolute error was 1.57 eV (47% of the mean size) in rev-vdW-DF2, 1.59 (47%) in r²SCAN+rVV10, 1.94 (57%) in optB88-vdW and 1.76 (52%) in RPBE. Every one was too far uphill in every method, so the methods' spread doesn't show this error. VASP repeated three of them in all but RPBE, and was a further 0.05 to 0.36 eV uphill (2% to 13% of the error). In rev-vdW-DF2, 93 differences between them of over 0.3 eV (5.1 on average) were 15% off, and 95% had the right sign. So rev-vdW-DF2 missed our pass mark (0.5 eV and 15%). For 3 that burn two precursors' ligands, the mean absolute error was 5.53 eV (8.9% of the mean size) in rev-vdW-DF2, 4.46 (7.1%) in r²SCAN+rVV10, 5.67 (9.1%) in optB88-vdW and 4.88 (7.8%) in RPBE. So rev-vdW-DF2 missed our pass mark (the same).", "Against 15 barriers of small molecules on Ru, Rh, Ir and NiAl, derived from measurements (three are those of functionals that match molecular beams, one of them RPBE), the mean absolute error was 0.41 eV (46% of the mean size) in rev-vdW-DF2, 0.50 (55%) in r²SCAN+rVV10, 0.35 (39%) in optB88-vdW and 0.16 (18%) in RPBE. On average rev-vdW-DF2 put the 7 from the gas 0.56 eV (77%) too low, the 5 splittings on the surface 0.29 eV (31%) too low and the 3 recombinations 0.28 eV (22%) too high. In rev-vdW-DF2, 29 differences between them of over 0.2 eV (0.87 on average) were 58% off, and 86% had the right sign. So rev-vdW-DF2 missed our pass mark (0.2 eV and 25%, with differences under 50% off and 85% right in sign). RPBE met it. Trends between faces are barely tested. No measured case had a halogen, a precursor or a large ligand, or was on Mo or a silicide.", "Against 9 binding energies of H, O and small molecules on Ru, Rh and Ir, derived from measurements, the mean absolute error was 0.33 eV (29% of the mean size) in rev-vdW-DF2, 0.49 (43%) in r²SCAN+rVV10, 0.33 (29%) in optB88-vdW and 0.29 (25%) in RPBE. In rev-vdW-DF2, all of them were too strong. RPBE's error is mostly that of NH₃ and two alkanes, which it binds too weakly or not at all. In rev-vdW-DF2, 7 differences between them of over 0.2 eV (0.61 on average) were 25% off, and 100% had the right sign. So rev-vdW-DF2 missed our pass mark (0.2 eV and 25%, with differences under 50% off and 85% right in sign). Trends between faces are barely tested. No measured case had a halogen, a precursor or a large ligand, or was on Mo or a compound."], "this_network": {"fragments": 97, "steps": {"with a saddle": 141, "with no saddle on their lowest proposed path": 3, "with an estimated top": 2}, "layers": 22}, "how_steps_are_given": "Each functional's list is the reaction energy and the barrier (electronic, in eV), and log10 of the rate constant per second at 200, 300 and 400 °C. All are for the bare face, and count from reactants that lie apart, so crowding changes them. A rate is the constant times each reactant's coverage, and a landing's is for one site at its dose's pressure. The bonds and the prefactor are rev-vdW-DF2's, and the prefactor goes with the electronic barrier at 300 °C. The lists of fastest steps rank only scissions, chosen transfers and desorption, and not additions or most other reverse steps, which may be faster.", "cycle": {"simulation": "rev-vdW-DF2's at 50 °C", "outcome": "growth, off the film's composition, with solid Al2O3 favoured; the co-reactant by itself, from the clean face, goes on depositing its own metal", "its last cycle's balance for each Cu atom, to two figures, without traces but with side reactions, which an endless supply of gas can make huge": "Cu(P(CH3)3)(acac)(g) + 13 AlH3(N(CH3)3)(g) → 0.98 CuAl2(s) + 10 Al(s) + AlH2(acac)(g) + 13 N(CH3)3(g) + P(CH3)3(g) + 19 H2(g)", "route": "One closed route along that cycle's net flows, for one unit of CuAl2. Others run beside it, so its net reaction needn't be the balance.", "net": {"reaction": "Cu(P(CH3)3)(acac)(g) + 3 AlH3(N(CH3)3)(g) → CuAl2(s) + AlH2(acac)(g) + 3 N(CH3)3(g) + P(CH3)3(g) + 7/2 H2(g)", "electronic energy, and free energy at 200, 300 and 400 °C with each gas at 1 bar, in eV": {"rev-vdW-DF2": [-1.87, -4.7, -5.24, -5.78], "r²SCAN+rVV10": [-1.85, -4.68, -5.22, -5.76], "optB88-vdW": [-1.42, -4.25, -4.79, -5.33], "RPBE": [-2.29, -5.12, -5.66, -6.2]}, "agreement": "The functionals agree on the sign at 300 °C, where they differ by up to 0.87 eV, or 17% of its mean size.", "by_other_methods": {"about": "Enthalpy at 298 K, partly from measurement. The gases and the solid's free atoms are in each method, in Gaussians, with rev-vdW-DF2's vibrations. The atoms condense by their elements' measured enthalpies of sublimation (CRC Handbook, 2000), and a compound forms from its elements in rev-vdW-DF2. It has no spin–orbit coupling, whose lowering of a heavy atom would put deposition further downhill. No rate or simulation uses it. Against the tabulated enthalpies of 12 reductions of gaseous halides and oxides by H₂, the mean absolute error was 0.46 eV (20% of the mean size) in ωB97M-V, 0.55 (23%) in ωB97M(2) and 0.35 (15%) in CCSD(T). So ωB97M-V missed our pass mark (0.5 eV and 15%). On the 26 reactions by which the slabs' methods were checked, the mean absolute error was 0.72 eV (21% of the mean size) in ωB97M-V, 0.85 (25%) in ωB97M(2) and 0.32 (9.4%) in CCSD(T). On the 3 that burn ligands, the mean absolute error was 1.68 eV (2.7% of the mean size) in ωB97M-V, 1.68 (2.7%) in ωB97M(2) and 0.32 (2.1%) in CCSD(T) (on the 1 that gave a value). No scored case had Rh or Ir.", "enthalpy_at_25_°C_eV": {"CCSD(T)": -1.36, "ωB97M-V": -1.56, "ωB97M(2)": -1.16}}}, "doses": [{"dose": "Cu(P(CH3)3)(acac)", "sum": "1/3 Al(s) + Cu(P(CH3)3)(acac)(g) + 2/3 AlH3* + 2 Al* → CuAl2(s) + AlH2(acac)(g) + P(CH3)3(g)", "steps": [{"step": "Cu(P(CH3)3)(acac)(g) → Cu(P(CH3)3)(acac)*", "rev-vdW-DF2": [-2.69, 0.0, 3.7, 3.7, 3.6], "r²SCAN+rVV10": [-3.04, 0.0, 3.7, 3.7, 3.6], "optB88-vdW": [-2.86, 0.0, 3.7, 3.7, 3.6], "RPBE": [-0.89, 0.0, 3.7, 3.7, 3.6]}, {"step": "Cu(P(CH3)3)(acac)* → Cu(P(CH3)3)* + acac*", "note": "Its lowest proposed path had no saddle. Any further barrier is the height of a pose on that path over the lowest one.", "rev-vdW-DF2": [-1.12, 0.02, 11.8, 11.8, 11.8], "r²SCAN+rVV10": [-1.24, 0.0, 12.6, 12.5, 12.4], "optB88-vdW": [-1.04, 0.07, 11.3, 11.4, 11.5], "RPBE": [-1.22, 0.19, 10.0, 10.4, 10.6], "log10_prefactor": 12.0}, {"step": "Cu(P(CH3)3)* → Cu* + P(CH3)3*", "rev-vdW-DF2": [0.28, 0.69, 5.2, 6.5, 7.3], "r²SCAN+rVV10": [0.28, 0.74, 4.6, 6.0, 7.0], "optB88-vdW": [0.3, 0.7, 5.1, 6.4, 7.3], "RPBE": [0.29, 0.77, 4.3, 5.7, 6.7], "bonds_at_the_saddle": "Cu–P 2.63 Å", "log10_prefactor": 12.5}, {"step": "P(CH3)3* → P(CH3)3(g)", "rev-vdW-DF2": [1.22, 1.22, 4.3, 6.4, 7.8], "r²SCAN+rVV10": [1.46, 1.46, 1.7, 4.3, 6.0], "optB88-vdW": [1.22, 1.22, 4.4, 6.4, 7.8], "RPBE": [0.47, 0.47, 12.4, 13.0, 13.1], "log10_prefactor": 17.1}, {"step": "AlH3* → AlH2* + H*", "times": "2/3", "rev-vdW-DF2": [-0.09, 0.2, 11.0, 11.4, 11.6], "r²SCAN+rVV10": [-0.24, 0.14, 11.8, 12.0, 12.1], "optB88-vdW": [-0.04, 0.25, 10.6, 11.0, 11.3], "RPBE": [-0.12, 0.23, 10.8, 11.2, 11.4], "bonds_at_the_saddle": "Al–H 2.49 Å", "log10_prefactor": 13.2}, {"step": "AlH2* + acac* → AlH2(acac)*", "times": "2/3", "note": "Its top is the highest of several saddles.", "rev-vdW-DF2": [-0.63, 0.39, 7.6, 8.3, 8.8], "r²SCAN+rVV10": [-0.73, 0.42, 7.4, 8.1, 8.6], "optB88-vdW": [-0.68, 0.36, 8.0, 8.6, 9.1], "RPBE": [-0.07, 0.6, 5.4, 6.5, 7.2], "bonds_at_the_saddle": "Al–O 1.95 Å", "log10_prefactor": 11.8}, {"step": "Al(s) → Al*", "times": "1/3", "reaction_energy_eV": {"rev-vdW-DF2": 0.02, "r²SCAN+rVV10": -0.05, "optB88-vdW": 0.02, "RPBE": 0.04}}, {"step": "Al* + acac* → Al(acac)*", "times": "1/3", "note": "Its top is the highest of several saddles.", "rev-vdW-DF2": [-0.12, 0.63, 6.3, 7.5, 8.3], "r²SCAN+rVV10": [-0.12, 0.85, 3.9, 5.5, 6.6], "optB88-vdW": [-0.15, 0.57, 7.0, 8.0, 8.7], "RPBE": [0.15, 0.74, 5.2, 6.5, 7.5], "bonds_at_the_saddle": "Al–O 2.24 Å", "log10_prefactor": 13.0}, {"step": "Al(acac)* + H* → AlH(acac)*", "times": "1/3", "rev-vdW-DF2": [-0.38, 0.37, 9.9, 10.7, 11.3], "r²SCAN+rVV10": [-0.19, 0.41, 9.5, 10.4, 11.0], "optB88-vdW": [-0.53, 0.34, 10.3, 11.0, 11.5], "RPBE": [-0.11, 0.0, 13.0, 13.0, 12.9], "bonds_at_the_saddle": "Al–H 2.58 Å", "log10_prefactor": 14.0}, {"step": "AlH(acac)* + H* → AlH2(acac)*", "times": "1/3", "rev-vdW-DF2": [0.29, 0.44, 8.2, 9.0, 9.6], "r²SCAN+rVV10": [0.35, 0.46, 8.0, 8.8, 9.4], "optB88-vdW": [0.29, 0.5, 7.6, 8.5, 9.1], "RPBE": [0.35, 0.44, 8.2, 9.0, 9.6], "bonds_at_the_saddle": "Al–H 1.92 Å", "log10_prefactor": 12.9}, {"step": "AlH2(acac)* → AlH2(acac)(g)", "rev-vdW-DF2": [1.55, 1.55, 3.6, 6.4, 8.3], "r²SCAN+rVV10": [1.86, 1.86, 0.2, 3.6, 6.0], "optB88-vdW": [1.64, 1.64, 2.6, 5.6, 7.7], "RPBE": [-0.08, 0.0, 13.0, 13.1, 13.1], "log10_prefactor": 20.0}, {"step": "Cu* → Cu(s)", "reaction_energy_eV": {"rev-vdW-DF2": 0.0, "r²SCAN+rVV10": 0.02, "optB88-vdW": -0.02, "RPBE": 0.13}}, {"step": "1/2 Cu(s) + Al* → 1/2 CuAl2(s)", "times": "2", "reaction_energy_eV": {"rev-vdW-DF2": -0.27, "r²SCAN+rVV10": -0.19, "optB88-vdW": -0.28, "RPBE": -0.27}}]}, {"dose": "AlH3(N(CH3)3)", "sum": "3 AlH3(N(CH3)3)(g) → 1/3 Al(s) + 2/3 AlH3* + 2 Al* + 3 N(CH3)3(g) + 7/2 H2(g)", "steps": [{"step": "AlH3(N(CH3)3)(g) → AlH3(N(CH3)3)*", "times": "3", "rev-vdW-DF2": [-1.18, 0.0, 4.9, 4.9, 4.9], "r²SCAN+rVV10": [-1.4, 0.0, 4.9, 4.9, 4.9], "optB88-vdW": [-1.16, 0.0, 4.9, 4.9, 4.9], "RPBE": [-0.29, 0.0, 3.1, 2.7, 2.5]}, {"step": "AlH3(N(CH3)3)* → AlH2(N(CH3)3)* + H*", "times": "7/3", "rev-vdW-DF2": [-0.29, 0.22, 11.0, 11.4, 11.6], "r²SCAN+rVV10": [-0.42, 0.15, 11.8, 12.0, 12.1], "optB88-vdW": [-0.21, 0.27, 10.5, 10.9, 11.2], "RPBE": [-0.44, 0.21, 11.1, 11.4, 11.7], "bonds_at_the_saddle": "Al–H 2.06 Å", "log10_prefactor": 13.3}, {"step": "AlH3(N(CH3)3)* → AlH3* + N(CH3)3*", "times": "2/3", "rev-vdW-DF2": [-0.05, 0.65, 7.0, 8.2, 9.0], "r²SCAN+rVV10": [-0.08, 0.8, 5.4, 6.9, 7.9], "optB88-vdW": [-0.05, 0.62, 7.3, 8.4, 9.2], "RPBE": [-0.02, 0.51, 8.5, 9.4, 10.0], "bonds_at_the_saddle": "Al–N 3.19 Å", "log10_prefactor": 13.9}, {"step": "AlH2(N(CH3)3)* → AlH(N(CH3)3)* + H*", "times": "7/3", "rev-vdW-DF2": [-0.2, 0.18, 11.5, 11.8, 12.0], "r²SCAN+rVV10": [-0.39, 0.09, 12.4, 12.6, 12.7], "optB88-vdW": [-0.15, 0.21, 11.2, 11.5, 11.8], "RPBE": [-0.21, 0.22, 11.1, 11.4, 11.7], "bonds_at_the_saddle": "Al–H 2.01 Å", "log10_prefactor": 13.4}, {"step": "AlH(N(CH3)3)* → Al(N(CH3)3)* + H*", "times": "7/3", "rev-vdW-DF2": [-0.18, 0.29, 10.4, 10.9, 11.2], "r²SCAN+rVV10": [-0.35, 0.22, 11.1, 11.5, 11.7], "optB88-vdW": [-0.14, 0.31, 10.2, 10.7, 11.1], "RPBE": [-0.25, 0.29, 10.3, 10.8, 11.2], "bonds_at_the_saddle": "Al–H 2.13 Å", "log10_prefactor": 13.4}, {"step": "Al(N(CH3)3)* → Al* + N(CH3)3*", "times": "7/3", "rev-vdW-DF2": [0.11, 0.69, 6.3, 7.5, 8.4], "r²SCAN+rVV10": [0.08, 0.86, 4.5, 6.0, 7.1], "optB88-vdW": [0.1, 0.67, 6.5, 7.7, 8.6], "RPBE": [0.3, 0.61, 7.2, 8.3, 9.0], "bonds_at_the_saddle": "Al–N 3.21 Å", "log10_prefactor": 13.6}, {"step": "N(CH3)3* → N(CH3)3(g)", "times": "3", "rev-vdW-DF2": [1.04, 1.04, 6.4, 8.1, 9.3], "r²SCAN+rVV10": [1.25, 1.25, 4.3, 6.3, 7.8], "optB88-vdW": [1.1, 1.1, 5.8, 7.6, 8.9], "RPBE": [0.23, 0.23, 13.0, 13.1, 13.1], "log10_prefactor": 17.3}, {"step": "2 H* → H2*", "times": "7/2", "rev-vdW-DF2": [0.45, 1.13, 3.9, 5.4], "r²SCAN+rVV10": [0.78, 1.2, 1.1, 3.3, 4.8], "optB88-vdW": [0.41, 1.2, 1.1, 3.3, 4.9], "RPBE": [0.34, 1.17, 1.5, 3.6, 5.1], "bonds_at_the_saddle": "H–H 1.23 Å", "log10_prefactor": 13.9}, {"step": "H2* → H2(g)", "times": "7/2", "rev-vdW-DF2": [0.04, 0.04, 11.5, 11.4, 11.4], "r²SCAN+rVV10": [0.04, 0.04, 11.6, 11.5, 11.4], "optB88-vdW": [0.06, 0.06, 11.4, 11.3, 11.3], "RPBE": [-0.01, 0.0, 12.1, 11.9, 11.7], "log10_prefactor": 11.8}, {"step": "Al* → Al(s)", "times": "1/3", "reaction_energy_eV": {"rev-vdW-DF2": -0.02, "r²SCAN+rVV10": 0.05, "optB88-vdW": -0.02, "RPBE": -0.04}}]}]}, "competing_reactions": {"fastest_steps_of_each_reactant_and_ligand": {"Cu(P(CH3)3)(acac)*": [{"step": "Cu(P(CH3)3)(acac)* → Cu(P(CH3)3)* + acac*", "values": "as above"}, {"step": "Cu(P(CH3)3)(acac)* → Cu(acac)* + P(CH3)3*", "rev-vdW-DF2": [-0.62, 0.26, 10.1, 10.5, 10.9], "r²SCAN+rVV10": [-0.76, 0.35, 9.1, 9.8, 10.2], "optB88-vdW": [-0.53, 0.26, 10.1, 10.5, 10.9], "RPBE": [-0.69, 0.34, 9.2, 9.8, 10.3], "bonds_at_the_saddle": "Cu–P 2.89 Å", "log10_prefactor": 12.8}, {"step": "Cu(P(CH3)3)(acac)* → Cu(CH3C(O)CHC(CH2)O)(P(CH3)3)* + H*", "note": "Its top isn't a converged saddle, but is held where a learned potential's was.", "rev-vdW-DF2": [-0.18, 0.81, 5.4, 6.6, 7.5], "r²SCAN+rVV10": [-0.25, 0.72, 6.4, 7.4, 8.2], "optB88-vdW": [-0.14, 0.86, 4.9, 6.2, 7.1], "RPBE": [0.21, 1.07, 2.6, 4.3, 5.5], "log10_prefactor": 13.7}, {"step": "Cu(P(CH3)3)(acac)* → Cu(P(CH3)3)(acac)(g)", "rev-vdW-DF2": [2.69, 2.69, -9.1, -4.3, -0.9], "r²SCAN+rVV10": [3.04, 3.04, -12.9, -7.4, -3.6], "optB88-vdW": [2.86, 2.86, -10.9, -5.8, -2.2], "RPBE": [0.89, 0.89, 10.0, 11.5, 12.5], "log10_prefactor": 19.3}], "AlH3(N(CH3)3)*": [{"step": "AlH3(N(CH3)3)* → AlH2(N(CH3)3)* + H*", "values": "as above"}, {"step": "AlH3(N(CH3)3)* → AlH3* + N(CH3)3*", "values": "as above"}, {"step": "AlH3(N(CH3)3)* → AlH3(N(CH3)3)(g)", "rev-vdW-DF2": [1.18, 1.18, 5.3, 7.4, 8.8], "r²SCAN+rVV10": [1.4, 1.4, 3.0, 5.5, 7.2], "optB88-vdW": [1.16, 1.16, 5.6, 7.6, 9.0], "RPBE": [0.29, 0.29, 13.0, 13.1, 13.1], "log10_prefactor": 17.8}], "acac*": [{"step": "acac* → CH3CCHC(CH3)O* + O*", "rev-vdW-DF2": [-0.79, 0.41, 7.7, 8.3, 8.8], "r²SCAN+rVV10": [-0.97, 0.46, 7.2, 7.9, 8.4], "optB88-vdW": [-0.95, 0.36, 8.2, 8.8, 9.1], "RPBE": [0.22, 1.1, 0.3, 2.3, 3.6], "bonds_at_the_saddle": "C–O 1.94 Å", "log10_prefactor": 12.0}, {"step": "acac* → CH3C(O)CHC(CH2)O* + H*", "rev-vdW-DF2": [0.11, 1.04, 2.7, 4.3, 5.5], "r²SCAN+rVV10": [0.02, 1.05, 2.6, 4.2, 5.4], "optB88-vdW": [0.16, 1.06, 2.5, 4.1, 5.3], "RPBE": [0.54, 1.29, 0.1, 2.1, 3.6], "bonds_at_the_saddle": "C–H 1.70 Å", "log10_prefactor": 13.5}], "P(CH3)3*": [{"step": "P(CH3)3* → P(CH3)3(g)", "values": "as above"}, {"step": "P(CH3)3* → P(CH3)2* + CH3*", "rev-vdW-DF2": [-0.06, -6.0, -2.7, -0.4], "r²SCAN+rVV10": [-0.16, 1.9, -7.0, -3.6, -1.1], "optB88-vdW": [-0.1, 1.81, -6.0, -2.7, -0.4], "RPBE": [-0.01, 2.01, -8.1, -4.5, -1.9], "bonds_at_the_saddle": "P–C 2.46 Å", "log10_prefactor": 13.2}], "N(CH3)3*": [{"step": "N(CH3)3* → N(CH3)3(g)", "values": "as above"}, {"step": "N(CH3)3* → CH3N(CH2)CH3* + H*", "rev-vdW-DF2": [0.36, 1.56, -2.4, 0.2, 2.1], "r²SCAN+rVV10": [0.23, 1.48, -1.5, 0.9, 2.7], "optB88-vdW": [0.37, 1.65, -3.4, -0.6, 1.4], "RPBE": [0.53, 1.73, -4.2, -1.2, 0.8], "bonds_at_the_saddle": "C–H 1.67 Å", "log10_prefactor": 13.9}]}, "the_precursor_alone": {"about": "One dose and purge of the precursor on the clean face at 400 °C, in rev-vdW-DF2's simulation.", "gases_given_off_less_taken_up_per_nm2": {"H2(g)": 5.2, "Cu(P(CH3)3)(acac)(g)": -4.3, "P(CH3)3(g)": 4.3, "CH3CCH(g)": 0.44, "C2H2(g)": 0.21, "CH3CHCHC(CH3)O(g)": 0.046, "C2H4(g)": 0.0058}, "left_on_each_nm2": {"O*": 5.0, "CHCC*": 3.0, "Al*": 2.7, "Cu*": 2.4, "CH3CCHCCH2*": 0.3}, "one_of_its_routes": "1/2 CuAl2(s) + Cu(P(CH3)3)(acac)(g) → Al(acac)* + 3/2 Cu* + P(CH3)3(g)", "steps": [{"step": "Cu(P(CH3)3)(acac)(g) → Cu(P(CH3)3)(acac)*", "values": "as above"}, {"step": "Cu(P(CH3)3)(acac)* → Cu(P(CH3)3)* + acac*", "values": "as above"}, {"step": "Cu(P(CH3)3)* → Cu* + P(CH3)3*", "values": "as above"}, {"step": "P(CH3)3* → P(CH3)3(g)", "values": "as above"}, {"step": "1/2 CuAl2(s) → 1/2 Cu(s) + Al*", "reaction_energy_eV": {"rev-vdW-DF2": 0.27, "r²SCAN+rVV10": 0.19, "optB88-vdW": 0.28, "RPBE": 0.27}}, {"step": "Al* + acac* → Al(acac)*", "values": "as above"}, {"step": "Cu(s) → Cu*", "times": "1/2", "reaction_energy_eV": {"rev-vdW-DF2": 0.0, "r²SCAN+rVV10": -0.02, "optB88-vdW": 0.02, "RPBE": -0.13}}]}, "by_thermodynamics": {"about": "Each reactant's most favourable overall reaction by itself or with the film, whatever its rate, among the calculated solids and this network's gases, by rev-vdW-DF2's free energy at 300 °C.", "Cu(P(CH3)3)(acac)": {"reaction": "14 CuAl2(s) + Cu(P(CH3)3)(acac)(g) → 2/3 Al2O3(s) + 8/3 Al4C3(s) + 15 CuAl(s) + AlP(s) + 8 H2(g)", "electronic energy, and free energy at 200, 300 and 400 °C with each gas at 1 bar, in eV": {"rev-vdW-DF2": [-9.52, -13.74, -14.25, -14.76], "r²SCAN+rVV10": [-11.2, -15.43, -15.93, -16.45], "optB88-vdW": [-11.58, -15.81, -16.31, -16.83], "RPBE": [-4.78, -9.0, -9.51, -10.02]}, "agreement": "The functionals agree on the sign at 300 °C, where they differ by up to 6.80 eV, or 49% of its mean size."}, "AlH3(N(CH3)3)": {"reaction": "4 CuAl2(s) + AlH3(N(CH3)3)(g) → Al4C3(s) + 4 CuAl(s) + AlN(s) + 6 H2(g)", "electronic energy, and free energy at 200, 300 and 400 °C with each gas at 1 bar, in eV": {"rev-vdW-DF2": [-2.93, -6.32, -6.81, -7.31], "r²SCAN+rVV10": [-3.4, -6.79, -7.28, -7.78], "optB88-vdW": [-3.58, -6.97, -7.46, -7.96], "RPBE": [-1.53, -4.92, -5.4, -5.91]}, "agreement": "The functionals agree on the sign at 300 °C, where they differ by up to 2.06 eV, or 31% of its mean size."}}, "decomposition_in_the_gas": {"method": "Single points in Gaussian bases in our DFT code, on PBE0-D3(BJ) structures, for the single steps that a search with the learned potential OrbMol-v2 found likeliest. Saddles have transition-state theory's rates, and bonds that break without one a ceiling, from rejoining at every collision. The rates are for 10 Pa of the vapour in 100 Pa of N2, and are forward ones alone, so less is lost where the products rejoin. Surfaces, chains and routes of several steps aren't counted, and can be far faster. Against 5 measured rates of silanes' and aluminium alkyls' eliminations at high pressure, the rates were off by a mean factor of 18.1 in ωB97M-V, 19.8 in PBE0-D3(BJ) and 86.0 in r²SCAN-D4. As free-energy barriers, in ωB97M-V, 8 differences between them of over 0.2 eV (0.68 on average) were 29% off, and 100% had the right sign. So ωB97M-V missed our pass mark (tenfold, with differences under 50% off and 85% right in sign). No transition metal's rate was checked, nor the slowing at low pressure. These rates aren't in the simulation.", "Cu(P(CH3)3)(acac)": {"fastest_at_400_°C": "Cu(P(CH3)3)(acac) → Cu(acac) + P(CH3)3", "log10 of a ceiling on the calculated channels' forward rate per second at 200, 300 and 400 °C": {"ωB97M-V": [-0.7, 2.6, 4.8], "PBE0-D3(BJ)": [-2.0, 1.4, 3.9], "r²SCAN-D4": [-4.5, -0.6, 2.1], "ωB97M(2)": [-3.0, 0.6, 3.1], "CCSD(T)": [-1.6, 4.1]}}, "AlH3(N(CH3)3)": {"fastest_at_400_°C": "AlH3(N(CH3)3) → AlH3 + N(CH3)3", "log10 of a ceiling on the calculated channels' forward rate per second at 200, 300 and 400 °C": {"ωB97M-V": [2.3, 4.2, 5.3], "PBE0-D3(BJ)": [2.3, 4.2, 5.3], "r²SCAN-D4": [2.0, 4.1, 5.2], "ωB97M(2)": [2.2, 4.2, 5.3], "CCSD(T)": [2.1, 4.1, 5.3]}}}}, "simulated_growth": {"about": "Simulated every 25 °C. Growth is the metal's atoms a nm² in the last cycle, and counts from 0.15. It's unlimited, as in chemical vapour deposition, if it's over 30 or if a dose of the precursor by itself still deposits over a quarter as much after 200 to 1,900 s of it, on the shared steps, which lack any traps or routes that this cycle's add. That deposit may then still be changing, by tenfold or more. What one reactant deposits otherwise is named at about that share, and etching is a net loss of the metal. Such rates assume an endless supply of gas. Self-limited growth needn't be saturated, since the cycle may clear the residues that stop a reactant by itself. A window is where growth is self-limited, the metal's share of the deposit is within 9 at.% of the film's, the precursor doesn't go on depositing with its residues, and no foreign solid is named. One is named only if it's favoured at the end of every dose (in unlimited growth, of the precursor's), among the elements and the incomplete set of compounds, nearly all binary, that were calculated. The face also has to hold over one atom a nm² of each of its foreign elements, even if only in whole ligands, so a solid may be favoured within a window too. Of several, the one that gains most for each of its atoms is named, though another may be more stable. All four functionals put every checked deposition from a halide, a carbonyl or RuO4 too far uphill, by about half of its enthalpy's mean size, so a lack of growth, or etching, may be false even where they agree.", "doubt": "Any metal from the precursor by itself grows at this compound face's rates, though it would soon cover the face, so such growth may be false. As the precursor lands, a ligand already lets go of much of its hold on the metal, so its binding includes that, and its first barriers aren't those of the whole molecule. Whether a search finds such a form is partly chance, and can make similar precursors' binding differ by over 2 eV. The precursor's carbon has no sink in the model's main runs, so any that stays shuts the face, and limits the growth by assumption. A lack of deposition by the precursor alone, or a window's upper end, is therefore no sign that it's stable. In the other limit, if its carbon can also become graphite with no barrier, which may be too easy, the precursor alone still stops up to 650 °C in rev-vdW-DF2. Other residues, or fragments that don't reach bare C, can still shut the face, so that is no sign of stability either. Near or below the simulated amounts of O*, DFT's layers rebuild the face or react, so their saturation is unsure, and a real face may go on reacting.", "rev-vdW-DF2": {"outcomes": {"50 °C": "growth, off the film's composition, with solid Al2O3 favoured; the co-reactant by itself, from the clean face, goes on depositing its own metal", "75 to 100 °C": "the cycles deposit an excess of the co-reactant's metal, off the film's composition, with solid Al2O3 favoured; the co-reactant by itself, from the clean face, goes on depositing its own metal", "125 to 175 °C": "the cycles deposit an excess of the co-reactant's metal, with solid Al2O3 favoured; the co-reactant by itself, from the clean face, goes on depositing its own metal", "200 to 600 °C": "the cycles deposit an excess of the co-reactant's metal, off the film's composition, with solid Al2O3 favoured; the co-reactant by itself, from the clean face, goes on depositing its own metal", "625 °C": "unlimited growth, off the film's composition, with solid C favoured; the co-reactant by itself, from the clean face, goes on depositing its own metal", "650 °C": "unlimited growth, off the film's composition, with solid C favoured; a dose converts or removes nearly all of the main solid within reach, so the amounts may depend on that assumed depth; the co-reactant by itself, from the clean face, goes on depositing its own metal"}, "°C": [100, 150, 200, 250, 300, 350, 400], "Cu in a cycle": [0.15, 0.0064, 0.7, 0.51, 2.5, 1.9, 1.5], "Al in a cycle": [480, 4600, 36000, 190000, 760000, 2400000, 5900000], "Cu from the precursor alone, with no sink for its carbon": [0, 0, 0, 0, 0, 0, 0], "Cu from the precursor alone, if its residues can form solids, and its carbon graphite, with no barrier": [0, 0, 0, 0, 0.013, 0.007, 0], "atoms from AlH3(N(CH3)3) alone, in one dose after a long exposure of the clean face": [9600, 130000, 910000, 3600000, 8500000, 11000000, 11000000], "still_changing_in_the_last_cycle": "200 to 300 °C", "C left in broken ligands by its first dose": [11, 11, 11, 11, 11, 11, 11]}, "r²SCAN+rVV10": {"outcomes": {"50 °C": "the cycles deposit an excess of the co-reactant's metal, off the film's composition, with solid Al2O3 favoured; the co-reactant by itself, from the clean face, goes on depositing its own metal", "75 to 200 °C": "the cycles deposit an excess of the co-reactant's metal, with solid Al2O3 favoured; the co-reactant by itself, from the clean face, goes on depositing its own metal", "225 to 650 °C": "the cycles deposit an excess of the co-reactant's metal, off the film's composition, with solid Al2O3 favoured; the co-reactant by itself, from the clean face, goes on depositing its own metal"}, "°C": [100, 150, 200, 250, 300, 350, 400], "Cu in a cycle": [0.018, 0, 0.13, 2.4, 2.4, 2.0], "Al in a cycle": [4200, 50000, 290000, 1100000, 3700000, 7400000, 10000000], "Cu from the precursor alone, with no sink for its carbon": [0, 0, 0, 0, 0, 0, 0], "Cu from the precursor alone, if its residues can form solids, and its carbon graphite, with no barrier": [0, 0, 0, 0, 0.0055, 0.015, 0], "atoms from AlH3(N(CH3)3) alone, in one dose after a long exposure of the clean face": [5300, 110000, 1200000, 8000000, 12000000, 11000000, 11000000], "still_changing_in_the_last_cycle": "200 to 250 and 350 to 400 °C", "C left in broken ligands by its first dose": [11, 11, 11, 12, 12, 11, 11]}, "optB88-vdW": {"outcomes": {"50 to 75 °C": "growth, with solid Al2O3 favoured; the co-reactant by itself, from the clean face, goes on depositing its own metal", "100 °C": "growth, off the film's composition, with solid Al2O3 favoured; the co-reactant by itself, from the clean face, goes on depositing its own metal", "125 to 200 °C": "the cycles deposit an excess of the co-reactant's metal, with solid Al2O3 favoured; the co-reactant by itself, from the clean face, goes on depositing its own metal", "225 to 650 °C": "the cycles deposit an excess of the co-reactant's metal, off the film's composition, with solid Al2O3 favoured; the co-reactant by itself, from the clean face, goes on depositing its own metal"}, "°C": [100, 150, 200, 250, 300, 350, 400], "Cu in a cycle": [1.1, 0.0094, 0.026, 0.29, 2.5, 0.99, 0.65], "Al in a cycle": [25, 220, 2200, 15000, 78000, 320000, 1000000], "Cu from the precursor alone, with no sink for its carbon": [0, 0, 0, 0, 0, 0, 0], "Cu from the precursor alone, if its residues can form solids, and its carbon graphite, with no barrier": [0, 0, 0, 0, 0.0096, 0, 0], "atoms from AlH3(N(CH3)3) alone, in one dose after a long exposure of the clean face": [310, 6500, 67000, 340000, 1200000, 2900000, 5800000], "still_changing_in_the_last_cycle": "200 to 375 °C", "C left in broken ligands by its first dose": [11, 11, 11, 11, 11, 11, 8.9]}, "RPBE": {"outcomes": {"50 °C": "growth, off the film's composition; the co-reactant by itself, from the clean face, goes on depositing its own metal", "75 °C": "growth, off the film's composition, with solid Al2O3 favoured; the co-reactant by itself, from the clean face, goes on depositing its own metal", "100 to 125 °C": "the cycles deposit an excess of the co-reactant's metal, off the film's composition, with solid Al2O3 favoured; the co-reactant by itself, from the clean face, goes on depositing its own metal", "150 to 175 °C": "the cycles deposit an excess of the co-reactant's metal, with solid Al2O3 favoured; the co-reactant by itself, from the clean face, goes on depositing its own metal", "200 °C": "the cycles deposit an excess of the co-reactant's metal, off the film's composition, with solid Al2O3 favoured; the co-reactant by itself, from the clean face, goes on depositing its own metal", "225 to 575 °C": "the cycles deposit an excess of the co-reactant's metal, with solid Al2O3 favoured; the co-reactant by itself, from the clean face, goes on depositing its own metal", "600 to 650 °C": "unlimited growth, off the film's composition, with solid Al2O3 favoured; the co-reactant by itself, from the clean face, goes on depositing its own metal"}, "°C": [100, 150, 200, 250, 300, 350, 400], "Cu in a cycle": [2.5, 0.12, 0.15, 0.01, 0.011, 0.013, 0], "Al in a cycle": [74, 740, 2000, 2000, 1800, 1700, 1600], "Cu from the precursor alone, with no sink for its carbon": [0, 0, 0, 0, 0, 0.016, 0.011], "Cu from the precursor alone, if its residues can form solids, and its carbon graphite, with no barrier": [0, 0, 0, 0, 0, 0.019, 0.01], "atoms from AlH3(N(CH3)3) alone, in one dose after a long exposure of the clean face": [75, 740, 2000, 2000, 1800, 1700, 1600], "still_changing_in_the_last_cycle": "75, 225 to 250 and 350 °C", "C left in broken ligands by its first dose": [1.5, 11, 11, 11, 11, 11, 8.9]}, "rev-vdW-DF2, if every adsorbate crowds every other": {"50 to 200 °C": "no growth of CuAl2, with solid Al2O3 favoured; the co-reactant by itself, from the clean face, goes on depositing its own metal", "225 to 325 °C": "no growth of CuAl2, with solid C favoured; the co-reactant by itself, from the clean face, goes on depositing its own metal", "350 to 625 °C": "no growth of CuAl2, with solid Al2O3 favoured; the co-reactant by itself, from the clean face, goes on depositing its own metal", "650 °C": "unlimited growth, off the film's composition, with solid Al2O3 favoured; the co-reactant by itself, from the clean face, goes on depositing its own metal"}}, "one_simulated_cycle": {"about": "Cycle 100 of rev-vdW-DF2's simulation at 50 °C, on each nm². Only the largest amounts are given.", "doses": [{"dose": "Cu(P(CH3)3)(acac)", "gases_given_off_less_taken_up": {"P(CH3)3(g)": 2.5, "Cu(P(CH3)3)(acac)(g)": -2.5, "AlH3(N(CH3)3)(g)": 0.71, "AlH2(acac)(g)": 0.7, "H2(g)": 0.45, "N(CH3)3(g)": 0.056}, "left_after_its_purge": {"Al*": 13, "O*": 4.5, "H*": 4.3, "CH3CCHCCH3*": 1.2, "CH3CCHCCH2*": 1.1}, "change_in_solids": {"Al(s)": -5.7, "CuAl2(s)": 2.4}}, {"dose": "AlH3(N(CH3)3)", "gases_given_off_less_taken_up": {"H2(g)": 46, "AlH3(N(CH3)3)(g)": -34, "N(CH3)3(g)": 33}, "left_after_its_purge": {"Al*": 13, "O*": 4.5, "H*": 4.4, "CH3CCHCCH3*": 2.2, "AlH3*": 1.2, "Al(N(CH3)3)*": 1.0}, "change_in_solids": {"Al(s)": 31}}]}, "simulated_window_up_to_400_°C": {"rev-vdW-DF2": "none", "r²SCAN+rVV10": "none", "optB88-vdW": "none", "RPBE": "none", "agreement": "No functional has one.", "rev-vdW-DF2, if every adsorbate crowds every other": "none"}}